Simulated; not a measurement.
{"subject": "3C-SiC with Bi on 3.12% of the C sites (1.5×10²¹ cm⁻³)", "series": ["Dopants on 3.12% of the C sites of 3C-SiC (1.5×10²¹ cm⁻³)", "Bi on C in 3C-SiC"], "host": {"name": "3C-SiC", "space_group": "F-43m", "conventional_vectors_ang": {"a": [4.357, 0.0, 0.0], "b": [0.0, 0.0, 4.357], "c": [0.0, -4.357, 0.0]}, "about": "Its lattice was relaxed beforehand in our DFT code, with r²SCAN.", "conduction_edge_at": "X", "valence_edge_at": "Γ"}, "cell": {"about": "One neutral dopant in a periodic cell with the undoped lattice, so the dopants form an ordered array, all of them substitutional, with no pairs, clusters or compensating defects. It doesn't show whether so much can be dissolved, or how much of it would be active in a real sample. In particular, one neutral dopant can't form a negative DX centre by taking another's electron.", "formula": "Si32C31Bi", "nearest_dopants_apart_ang": 8.7, "vectors_ang": [[8.713, 0.0, 0.0], [0.0, 8.713, 0.0], [0.0, 0.0, 8.713]]}, "structure": {"method": "r²SCAN in VASP 6.6.1 (our patched build), on a k-mesh of 3×3×3, through Γ, with our own optimiser. PBEsol first relaxed 6 starts with no symmetry in a cell of 64 atoms: the dopant on its site, with its neighbours moved out or in, with a bond broken in either of two ways, and shaken. r²SCAN then relaxed the lowest few there, each with the symmetry that it nearly had, and the best once more with no symmetry and a bond stretched. A form with less symmetry is taken only if it's lower by about 0.03 eV. In r²SCAN, a dopant whose valence differs from the replaced atom's began with a moment, and unless one is given lost it, or was lower without it. A hybrid's own relaxation, which wasn't run, might trap a carrier that this leaves free.", "site": "C site, beside 4 Si", "point_group": "-43m", "keeps_the_site's_symmetry": true, "dopant's_move_ang": 0.0, "bonds_ang": ["Si 2.344", "Si 2.344", "Si 2.344", "Si 2.344"], "the_replaced_atom's_bonds_ang": ["Si 1.887", "Si 1.887", "Si 1.887", "Si 1.887"], "atoms_near_the_dopant_ang": ["Bi 0.000 0.000 0.000", "Si -1.353 1.353 1.353", "Si -1.353 -1.353 -1.353", "Si 1.353 1.353 -1.353", "Si 1.353 -1.353 1.353", "C 0.005 2.248 2.248", "C -0.005 2.248 -2.247", "C -0.005 -2.247 2.248", "C 0.005 -2.247 -2.247", "C 2.247 0.005 2.248", "C 2.247 -0.005 -2.247", "C 2.247 2.248 0.005", "C 2.247 -2.247 -0.005", "C -2.247 -0.005 2.248", "C -2.247 0.005 -2.247", "C -2.247 2.248 -0.005", "C -2.247 -2.247 0.005", "Si -1.096 1.096 -3.281", "Si -1.096 3.281 -1.096", "Si -1.096 -3.281 1.096", "Si -1.096 -1.096 3.281", "Si 1.096 1.096 3.281", "Si 1.096 3.281 1.096", "Si 1.096 -3.281 -1.096", "Si 1.096 -1.096 -3.281", "Si 3.281 -1.096 -1.096", "Si 3.281 1.096 1.096", "Si -3.281 1.096 -1.096", "Si -3.281 -1.096 1.096"]}, "lattice_strain": {"method": "r²SCAN in VASP 6.6.1 (our patched build): the doped cell's stress, less the undoped cell's and corrected for the plane waves' cutoff and the forces left on its atoms, over the host's stiffness. This is the strain that would free the cell, to first order, averaged over the dopant's orientations. It includes the free carriers' own effect. The bands below are at the undoped lattice, and the gap's further change is the undoped host's under this strain, in r²SCAN.", "known_error": "Against measured lattices, for 17 dopants in Si, Ge, diamond, GaAs, GaSb and two oxides, the median error in the strain over the dopants' density was 0.25 Å³, or 9%, with every sign right, which passed our check. In those oxides, Nb's in SrTiO₃ was 1% too large, and Sn's in In₂O₃ 37% too small. It has no layered host.", "mean_linear_strain_percent": 1.238, "linear_strain_over_the_dopants'_density_ang3": 8.19, "gap's_further_change_eV": 0.024}, "bands": {"method": "Each method is a self-consistent run in VASP 6.6.1 (our patched build) on the structure above, with a Gaussian smearing of 0.08 eV and no spin–orbit coupling. Our own script unfolds its orbitals by projecting them on the host's Bloch states. A doped cell's band edge is where most of the weight of the host's edge state has gone, so the dopant's own states may lie in the gap beyond it. Where the dopant splits degenerate states, an edge or valley is the mean of those that fold onto one k-point of the cell. Changes are from the same cell with no dopant, and an edge's own shift is against the mean potential at the cores of the host's atoms beyond the dopant's neighbours. A share on an atom is that of the weight within all the atoms' spheres. Carriers count as free where over half of their orbital (or 35%, if that gives a whole number of them) lies on the host's few states nearest the edge, or nearly all on its nearest dozen, and the edge itself holds some. Two filled orbitals that share one such state evenly count as one. The plane waves reach 430 eV, with the PAW files Bi_d_GW, C_GW and Si_GW. The undoped host's Fermi surface for that many carriers comes from fine k-meshes of its primitive cell, in the same method, at 0 K, and gives the rigid bands' values. The unfolded band's shift and slope at 2 pairs of k-points then give the values with the dopant, and those with the same carriers in a uniform background in its place. Those points lie away from the array's Bragg planes, on HSE06's surface for the nearest of 0.5, 1, 2 or 3 carriers in the cell. An ordered array also slows an orbital just by mixing in the host's states that it folds nearby, as a random alloy wouldn't. So the slope is divided by that which the same mixture of up to 14 of the nearest would have in the rigid bands. The Fermi level and the edges keep the array's repulsion between those states, except among nearly level ones, whose mean is taken. The optical mass is ne²/ε₀ωp², with ωp unscreened, so a measured plasma edge lies lower by about √ε∞. It has no enhancement by phonons. None of these functionals has the carriers' dynamical screening, which narrows a real doped crystal's gap, and only the hybrid has part of their exchange. The array folds host states near the conduction edge onto each other, and the dopant's self-consistent potential mixes them. The scattering potential is the root-mean-square matrix element between those that first become nearly level, about 0.00 eV from the edge and 1.44 Å⁻¹ apart, times the cell's volume. Where a second band is nearly level at the same wavevector, the mean includes the element with it too, which may be zero by symmetry. In the Born approximation the rate of scattering between them goes as its square. It isn't a mobility, and says nothing of scattering between other states. It's left out where the dopant mixes them strongly with further levels. Levels are from the doped cell's valence edge, and their ranges are over the k-points that were run. The dopant's own are the states with over a quarter of their weight on it, within the energies that were looked at. For these levels, an edge that isn't well defined is taken as the undoped cell's, aligned by the potential at the cores, or, in a cell with no free carriers or partly filled band, as its lowest empty level, if that is higher.", "known_error": "The masses missed our check against measured plasma energies: for 10 pairs of host and dopant, HSE06's median error was 32%, and the meta-GGAs' 19 to 34%. In HSE06, Mo in In₂O₃ got no mass, and counts as a miss. P in Ge was within 1%, Sn in In₂O₃ about 10% too light, C in GaAs 45% too heavy, and Nb in SrTiO₃ 65% too light. Two labs' masses for Al in ZnO themselves differ by a factor of 1.8. The rise of the absorption edge, or of the Fermi level over the valence edge, missed our check: for 10 donors in oxides and GaN, HSE06's was always above the measured one, by a median of 0.24 eV, or 82%, and the meta-GGAs' by 0.23 to 0.29 eV. It had the right order in 39 of the 41 pairs of one lab's samples that differ by over 0.05 eV. The gap's narrowing by carriers missed our check: for Si in β-Ga₂O₃ and Zn in GaAs, HSE06 gave only about 12% of that inferred from measurements, and the meta-GGAs about 5%. In our tests on F in ZnO and Al in Si, a cutoff of 620 eV with finer grids moved the meta-GGAs' change of gap, Fermi level and mass by at most 1%. For Al in 54 atoms of Si, a finer k-mesh moved HSE06's by 3%, 1% and under 1%. The array's shape matters. For 147 dopants in two shapes of cell, scaled to one concentration, r²SCAN's change of gap differed by a median of 0.012 eV (28% of it), and for one in ten by over 0.04 eV, or more than its own size. Between two shapes of cell, for 120 donors and acceptors in r²SCAN, the dopant's effect on the Fermi level differed by a median of 0.006 eV (2% of its depth), and for one in ten by over 0.04 eV (9%). Its effect on the mass differed by under 4% of the mass for nine in ten.", "HSE06, a screened hybrid": {"k_mesh": "2×2×2, shifted off Γ", "spin": "It was run without spin.", "outcome": "Each dopant gives 1 free electron to the host's conduction band, or 1.5×10²¹ cm⁻³.", "undoped_gap_eV": 2.223, "conduction_edge": {"shift_eV": -0.165, "weight_kept_percent": 96, "on_the_dopant_percent": 3.7, "split_between": [{"shift_eV": -0.732, "weight_percent": 31}, {"shift_eV": 0.106, "weight_percent": 65}]}, "valence_edge": {"note": "It isn't well defined, since the dopant spreads its weight over levels that lie well apart.", "split_between": [{"shift_eV": -0.421, "weight_percent": 58}, {"shift_eV": 0.658, "weight_percent": 38}]}, "free_electrons": {"with_the_dopant": {"optical_mass_in_electron_masses": 0.342, "unscreened_plasma_energy_eV": 2.47}, "undoped_in_a_uniform_background": {"gap_change_eV": -0.052, "fermi_level_above_the_conduction_edge_eV": 0.668, "optical_mass_in_electron_masses": 0.357, "unscreened_plasma_energy_eV": 2.42}, "undoped_with_rigid_bands": {"fermi_level_above_the_conduction_edge_eV": 0.658, "optical_mass_in_electron_masses": 0.362, "unscreened_plasma_energy_eV": 2.4, "states_at_the_fermi_level_per_eV_cm3": 3.9e+21}}, "band_at_the_fermi_surface": {"slope_over_the_undoped_band's": 1.06, "at_each_pair_of_k_points": [1.06, 1.06], "with_only_the_seven_nearest_put_down_to_the_array": 1.06, "with_the_array's_own_slowing": 1.08, "weight_kept_percent": 69, "on_the_dopant_percent": 6.1, "mostly_in_its_shell": "s", "on_the_replaced_atom_when_undoped_percent": 0.9}, "scattering_potential_for_electrons_eV_ang3": 180.0, "impurity_bands_in_the_gap": [{"range_at_its_few_k_points_eV": [0.28, 0.66], "on_the_dopant_percent": 28, "on_its_neighbours_percent": 14, "can_hold_electrons": 4}], "dopant's_own_levels": [{"shell": "p", "range_at_its_few_k_points_eV": [-0.13, -0.13], "on_the_dopant_percent": 34}, {"shell": "p", "range_at_its_few_k_points_eV": [0.52, 0.52], "on_the_dopant_percent": 28}], "energies_looked_at_eV": [-1.5, 5.6], "notes": ["It's given no Fermi level with the dopant, for the reason in another method's note.", "The mass with the dopant is rough, and may change much with the cell, since the band keeps only 69% of its weight at the sampled k-points.", "Its k-mesh is too coarse to give a wide band's mean level or filling, and may part one such band into several entries."]}, "r²SCAN, a meta-GGA": {"k_mesh": "6×6×6, shifted off Γ", "spin": "It was run without spin.", "outcome": "Each dopant gives 1 free electron to the host's conduction band, or 1.5×10²¹ cm⁻³.", "undoped_gap_eV": 1.72, "conduction_edge": {"shift_eV": -0.127, "weight_kept_percent": 96, "on_the_dopant_percent": 3.5, "split_between": [{"shift_eV": -0.648, "weight_percent": 31}, {"shift_eV": 0.121, "weight_percent": 65}]}, "valence_edge": {"note": "It isn't well defined, since the dopant spreads its weight over levels that lie well apart.", "split_between": [{"shift_eV": -0.416, "weight_percent": 56}, {"shift_eV": 0.608, "weight_percent": 40}]}, "free_electrons": {"with_the_dopant": {"optical_mass_in_electron_masses": 0.36, "unscreened_plasma_energy_eV": 2.41}, "undoped_in_a_uniform_background": {"gap_change_eV": -0.013, "fermi_level_above_the_conduction_edge_eV": 0.644, "optical_mass_in_electron_masses": 0.37, "unscreened_plasma_energy_eV": 2.37}, "undoped_with_rigid_bands": {"fermi_level_above_the_conduction_edge_eV": 0.643, "optical_mass_in_electron_masses": 0.371, "unscreened_plasma_energy_eV": 2.37, "states_at_the_fermi_level_per_eV_cm3": 4e+21}, "rigid_bands'_change_with_spin_orbit_coupling": {"fermi_level's_depth_eV": 0.0, "optical_mass_percent": 0}}, "band_at_the_fermi_surface": {"slope_over_the_undoped_band's": 1.03, "at_each_pair_of_k_points": [1.03, 1.03], "with_only_the_seven_nearest_put_down_to_the_array": 1.03, "with_the_array's_own_slowing": 1.04, "weight_kept_percent": 70, "on_the_dopant_percent": 5.9, "mostly_in_its_shell": "s", "on_the_replaced_atom_when_undoped_percent": 0.9}, "scattering_potential_for_electrons_eV_ang3": 170.0, "impurity_bands_in_the_gap": [{"mean_eV": 0.4, "range_eV": [0.23, 0.61], "filled_percent": 100, "on_the_dopant_percent": 27, "on_its_neighbours_percent": 14, "can_hold_electrons": 4}], "dopant's_own_levels": [{"shell": "p", "lies": "in the gap", "mean_eV": 0.25, "range_eV": [-0.17, 0.58], "filled_percent": 100, "on_the_dopant_percent": 28}], "energies_looked_at_eV": [-1.4, 5.1], "notes": ["It's given no Fermi level with the dopant, since the sampled k-points put it 0.45 eV into the band, but the cell's own k-mesh 0.60 eV.", "The mass with the dopant is rough, and may change much with the cell, since the band keeps only 70% of its weight at the sampled k-points."]}, "TASK, a meta-GGA made for band gaps": {"k_mesh": "6×6×6, shifted off Γ", "spin": "It was run without spin.", "outcome": "Each dopant gives 1 free electron to the host's conduction band, or 1.5×10²¹ cm⁻³.", "undoped_gap_eV": 1.99, "conduction_edge": {"shift_eV": -0.165, "weight_kept_percent": 95, "on_the_dopant_percent": 3.5, "split_between": [{"shift_eV": -0.776, "weight_percent": 31}, {"shift_eV": 0.127, "weight_percent": 65}]}, "valence_edge": {"note": "It isn't well defined, since the dopant spreads its weight over levels that lie well apart.", "split_between": [{"shift_eV": -0.431, "weight_percent": 56}, {"shift_eV": 0.651, "weight_percent": 40}]}, "free_electrons": {"with_the_dopant": {"optical_mass_in_electron_masses": 0.335, "unscreened_plasma_energy_eV": 2.49}, "undoped_in_a_uniform_background": {"gap_change_eV": -0.045, "fermi_level_above_the_conduction_edge_eV": 0.691, "optical_mass_in_electron_masses": 0.346, "unscreened_plasma_energy_eV": 2.46}, "undoped_with_rigid_bands": {"fermi_level_above_the_conduction_edge_eV": 0.688, "optical_mass_in_electron_masses": 0.347, "unscreened_plasma_energy_eV": 2.45, "states_at_the_fermi_level_per_eV_cm3": 3.7e+21}}, "band_at_the_fermi_surface": {"slope_over_the_undoped_band's": 1.04, "at_each_pair_of_k_points": [1.03, 1.04], "with_only_the_seven_nearest_put_down_to_the_array": 1.03, "with_the_array's_own_slowing": 1.06, "weight_kept_percent": 66, "on_the_dopant_percent": 6.0, "mostly_in_its_shell": "s", "on_the_replaced_atom_when_undoped_percent": 0.9}, "scattering_potential_for_electrons_eV_ang3": 200.0, "impurity_bands_in_the_gap": [{"mean_eV": 0.06, "range_eV": [-0.15, 0.65], "filled_percent": 100, "on_the_dopant_percent": 30, "on_its_neighbours_percent": 16, "can_hold_electrons": 2}, {"mean_eV": 0.44, "range_eV": [0.26, 0.65], "filled_percent": 100, "on_the_dopant_percent": 28, "on_its_neighbours_percent": 13, "can_hold_electrons": 4}], "dopant's_own_levels": [{"shell": "p", "lies": "in the gap", "mean_eV": 0.3, "range_eV": [-0.15, 0.62], "filled_percent": 100, "on_the_dopant_percent": 29}], "energies_looked_at_eV": [-1.4, 5.3], "notes": ["It's given no Fermi level with the dopant, since the sampled k-points put it 0.44 eV into the band, but the cell's own k-mesh 0.65 eV.", "The mass with the dopant is rough, and may change much with the cell, since the band keeps only 66% of its weight at the sampled k-points."]}, "LAK, a meta-GGA made for gaps and bonding": {"k_mesh": "6×6×6, shifted off Γ", "spin": "It was run without spin.", "outcome": "Each dopant gives 1 free electron to the host's conduction band, or 1.5×10²¹ cm⁻³.", "undoped_gap_eV": 2.134, "conduction_edge": {"shift_eV": -0.192, "weight_kept_percent": 95, "on_the_dopant_percent": 3.5, "split_between": [{"shift_eV": -0.821, "weight_percent": 31}, {"shift_eV": 0.107, "weight_percent": 65}]}, "valence_edge": {"note": "It isn't well defined, since the dopant spreads its weight over levels that lie well apart.", "split_between": [{"shift_eV": -0.406, "weight_percent": 58}, {"shift_eV": 0.669, "weight_percent": 38}]}, "free_electrons": {"with_the_dopant": {"optical_mass_in_electron_masses": 0.36, "unscreened_plasma_energy_eV": 2.4}, "undoped_in_a_uniform_background": {"gap_change_eV": -0.051, "fermi_level_above_the_conduction_edge_eV": 0.631, "optical_mass_in_electron_masses": 0.376, "unscreened_plasma_energy_eV": 2.35}, "undoped_with_rigid_bands": {"fermi_level_above_the_conduction_edge_eV": 0.627, "optical_mass_in_electron_masses": 0.379, "unscreened_plasma_energy_eV": 2.35, "states_at_the_fermi_level_per_eV_cm3": 4e+21}}, "band_at_the_fermi_surface": {"slope_over_the_undoped_band's": 1.05, "at_each_pair_of_k_points": [1.05, 1.05], "with_only_the_seven_nearest_put_down_to_the_array": 1.05, "with_the_array's_own_slowing": 1.08, "weight_kept_percent": 62, "on_the_dopant_percent": 6.4, "mostly_in_its_shell": "s", "on_the_replaced_atom_when_undoped_percent": 0.8}, "scattering_potential_for_electrons_eV_ang3": 200.0, "impurity_bands_in_the_gap": [{"mean_eV": 0.11, "range_eV": [-0.08, 0.67], "filled_percent": 100, "on_the_dopant_percent": 30, "on_its_neighbours_percent": 17, "can_hold_electrons": 2}, {"mean_eV": 0.47, "range_eV": [0.31, 0.67], "filled_percent": 100, "on_the_dopant_percent": 28, "on_its_neighbours_percent": 14, "can_hold_electrons": 4}], "dopant's_own_levels": [{"shell": "p", "lies": "in the gap", "mean_eV": 0.33, "range_eV": [-0.08, 0.64], "filled_percent": 100, "on_the_dopant_percent": 29}], "energies_looked_at_eV": [-1.4, 5.4], "notes": ["It's given no Fermi level with the dopant, since the sampled k-points put it 0.35 eV into the band, but the cell's own k-mesh 0.58 eV.", "The mass with the dopant is rough, and may change much with the cell, since the band keeps only 62% of its weight at the sampled k-points."]}, "agreement": "The methods agree on the number of free carriers. Against the rigid bands', the optical mass changes by no more than 8% in HSE06, r²SCAN, TASK and LAK."}, "run_times": ["PBEsol relaxation of a doped cell in VASP, 6 runs (64 atoms): 144 to 292 s each on 8 vCPUs (AMD EPYC, Intel Xeon).", "r²SCAN relaxation of a doped cell in VASP (64 atoms): 639 s on 16 vCPUs (AMD EPYC).", "r²SCAN relaxation of a doped cell in VASP (64 atoms): 1,786 s on 32 vCPUs (AMD EPYC).", "r²SCAN bands of the doped cell in VASP (64 atoms): 718 s on 16 vCPUs (Intel Xeon).", "r²SCAN stress of the doped cell in VASP (64 atoms): 1,004 s on 8 vCPUs (AMD EPYC).", "r²SCAN stress of the undoped cell in VASP (64 atoms): 583 s on 8 vCPUs (AMD EPYC).", "r²SCAN bands of the undoped cell in VASP (64 atoms): 309 s on 32 vCPUs (AMD EPYC).", "r²SCAN bands of the undoped cell with carriers in a uniform background in VASP (64 atoms): 881 s on 16 vCPUs (Intel Xeon).", "TASK bands of the doped cell in VASP (64 atoms): 339 s on 16 vCPUs (AMD EPYC).", "TASK bands of the undoped cell in VASP (64 atoms): 179 s on 32 vCPUs (AMD EPYC).", "TASK bands of the undoped cell with carriers in a uniform background in VASP (64 atoms): 298 s on 16 vCPUs (AMD EPYC).", "LAK bands of the doped cell in VASP (64 atoms): 653 s on 16 vCPUs (AMD EPYC).", "LAK bands of the undoped cell in VASP (64 atoms): 204 s on 32 vCPUs (AMD EPYC).", "LAK bands of the undoped cell with carriers in a uniform background in VASP (64 atoms): 500 s on 16 vCPUs (AMD EPYC).", "HSE06 bands of the doped cell in VASP (64 atoms): 1,286 s on 32 vCPUs (AMD EPYC).", "HSE06 bands of the undoped cell in VASP (64 atoms): 603 s on 32 vCPUs (AMD EPYC).", "HSE06 bands of the undoped cell with carriers in a uniform background in VASP (64 atoms): 617 s on 32 vCPUs (AMD EPYC)."]}